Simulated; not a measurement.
{"formula": "Li2TlMnCl6", "space_group": "P-1", "property": "Bader charges", "method": {"name": "r²SCAN+U+rVV10 (U = 1.7 eV on Mn), with Bader's analysis of the density", "program": "our DFT code", "known_error": "In our tests on over 100 crystals, our DFT code's and VASP's mean charges of an element differed by 0.01 e in the median, and by about 0.3 e at most, in perchlorates, where our DFT code's match a calculation with all the electrons."}, "notes": ["Sites are numbered by element in the order of the structure's list, and are given only where an element's atoms differ by 0.05 e or more.", "A Bader charge is not an oxidation state: in a salt it's usually smaller, and in an alloy it also counts how the atoms share the space.", "Our own script averages the atoms' charges, and gives any maximum of the density on a bond between two like atoms of a non-metal or metalloid to those atoms.", "The values leave out spin–orbit coupling.", "The remaining notes are on the crystal's structure and ground state.", "In our tests on five chlorides and bromides, the gap in r²SCAN with a U was up to 1.5 eV too narrow.", "r²SCAN+U+rVV10 can choose the wrong magnetic order, or give one to a crystal that really has none."], "caution": "The crystal's structure or ground state is in some doubt; see the notes after the results.", "structure": {"cell": {"a": 6.14, "b": 6.204, "c": 8.17, "alpha": 69.66, "beta": 66.52, "gamma": 62.71}, "sites": [["Li", "2i", 0.1546, 0.166, 0.488], ["Tl", "1a", 0, 0, 0], ["Mn", "1h", 0.5, 0.5, 0.5], ["Cl", "2i", 0.1197, 0.4449, 0.6844], ["Cl", "2i", 0.2465, 0.8871, 0.3038], ["Cl", "2i", 0.4445, 0.7494, 0.6811]], "relaxed_in": "r²SCAN+U+rVV10 (U = 1.7 eV on Mn)", "starting_structure": "a calculated one from the Alexandria database"}, "values": {"mean_charges_e": {"Li": 0.91, "Tl": 0.81, "Mn": 1.61, "Cl": -0.71}, "charges_of_unlike_sites_e": {"Cl1": -0.66, "Cl2": -0.79, "Cl3": -0.66}, "mean_basin_volumes_Å3": {"Li": 3.5, "Tl": 32.9, "Mn": 9.5, "Cl": 30.0}}, "ground_state": {"method": "r²SCAN+U+rVV10", "program": "our DFT code", "energy_above_hull_meV_per_atom": 69, "magnetic_order": "ferromagnetic", "kind_of_order_is_decided_in_this_method": false}, "notes_on_the_results": {"notes": ["The basins leave out 8% of the cell, where the density is under 0.001 electrons per bohr³.", "The remaining notes are on the crystal's structure and ground state.", "The magnetic order is undecided, since the lowest states are too close to rank with confidence.", "The gap depends on the order: in r²SCAN+U+rVV10 and on the same k-points, another state, with opposed spins and no net moment, has a gap that is 0.18 eV wider."]}, "run_times": {"this_property": ["Our DFT code, r²SCAN+U+rVV10 single point with Bader charges (10 atoms, 180 k-points, spin-polarised): 38 s on 16 vCPUs (Intel Xeon)."]}}